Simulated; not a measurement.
{"formula": "YScIn", "space_group": "P6_3/mmc", "property": "magnetic moments under pressure", "method": {"name": "r²SCAN, from cells of slightly less and more volume with the shape and atoms relaxed, at 0 K", "program": "dft", "known_error": "In our tests of r²SCAN on three strongly magnetic metals, the net moment's fall with pressure was within 12% of the measured one in two of them, but three times too small in YFe₂, and in 29 crystals whose d ln m/d ln V was 1 or more, another meta-GGA found no magnetic order in half, and typically differed by a factor of two in the rest."}, "caution": "The crystal's structure or ground state is in some doubt; see the notes after the results.", "structure": {"cell": {"a": 5.158, "c": 6.71}, "sites": [["Y", "2a", 0, 0, 0], ["Sc", "2c", "1/3", "2/3", 0.25], ["In", "2d", "1/3", "2/3", 0.75]], "relaxed_in": "r²SCAN", "starting_structure": "a calculated one from the Alexandria database"}, "values": {"log_moment_slope_with_log_volume": 0.19, "hydrostatic_bulk_modulus_GPa": 61.4}, "ground_state": {"method": "r²SCAN", "program": "dft", "energy_above_hull_meV_per_atom": 18, "magnetic_order": "ferromagnetic"}, "notes_on_the_results": {"notes": ["With 2% less and more volume (steps of 0.02 in ln V), and the shape and atoms relaxed, in the same magnetic order, the pressure changes by +1.27 and −1.18 GPa, which is a bulk modulus of 61.4 GPa. Each 1% of volume changes a by 0.27% and c by 0.46%.", "The integral of the spin density's size, which is 0.35 μB per atom, changes by −0.41% when squeezed and by +0.37% when stretched, so d ln m/d ln V is 0.19. The net moment changes by +0.001 and −0.001 μB per formula unit.", "The remaining notes are on the crystal's structure and ground state.", "DFT often gives a metal weak moments that the real one lacks, so this one's may not be real."]}, "run_times": {"this_property": ["r²SCAN relaxation in a fixed cell, 5 runs (6 atoms, 800 k-points, spin-polarised, 1 step): 10 to 14 s each on 16 vCPUs (AMD EPYC), summing to 60 s."]}}